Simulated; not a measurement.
{"formula": "AgNiF3", "space_group": "R-3c", "property": "lattice thermal conductivity", "of": {"temperature_K": 600}, "method": {"name": "the phonons' Boltzmann equation by relaxation times, with three-phonon and isotope scattering but none by spins, and wave-like tunnelling between branches, on forces from r²SCAN+U", "program": "The DFT code and phono3py 4.13, with our own scripts for the force constants", "known_error": "In our tests near 300 K, some in PBEsol, crystals that were too anharmonic for this method or had imaginary modes came out at 0.3 to 4 times the measured value."}, "notes": ["The crystal is taken as perfectly ordered, and any mixing of its elements on one kind of site, as in a solid solution, would usually lower the conductivity, and greatly if their masses differ widely.", "The forces are those of the antiferromagnetic state that was calculated, at 0 K. Heat that the spins carry is left out, and so is their scattering of phonons. That scattering would lower the lattice's part, above all where the spins are disordered. In our test at 300 K, MnF₂, MnO and MnTe, and NiO and Fe₂O₃ with a U, came out at 0.7 to 1.4 times their measured conductivities, but Cr₂O₃ at 3.4 times.", "Wavevectors q are in the reciprocal axes of the conventional cell.", "The remaining notes are on the crystal's structure and ground state.", "In our tests on five chlorides and bromides, the gap in r²SCAN with a U was up to 1.5 eV too narrow. We have tested no fluoride, whose gap may be several eV too narrow.", "r²SCAN+U can choose the wrong magnetic order, or give one to a crystal that really has none."], "caution": "Some of these results are doubtful; see the notes after them.", "structure": {"cell": {"a": 5.597, "c": 13.457}, "sites": [["Ag", "6a", 0, 0, 0.25], ["Ni", "6b", 0, 0, 0], ["F", "18e", 0.4283, 0, 0.25]], "relaxed_in": "r²SCAN+U (U = 2.4 eV on Ni)", "starting_structure": "a calculated one from the Alexandria database"}, "values": {"conductivity_W_per_m_K": null}, "ground_state": {"method": "r²SCAN+U", "program": "dft", "energy_above_hull_meV_per_atom": 0, "magnetic_order": "antiferromagnetic"}, "notes_on_the_results": {"notes": ["The conductivity isn't settled, since the fitted force constants give imaginary phonons, among them a long sound wave of 8i cm⁻¹ at q = (0, 0, 1/5) (in the Brillouin zone of R-3c), moving the atoms mostly perpendicular to c, with 41% of its kinetic energy on F, 38% on Ag and 20% on Ni, which may be the fit's error or a real instability.", "With the imaginary modes simply left out, phono3py gives 1.1 W/(m K) at 600 K, as a mean over directions. That is by relaxation times and tunnelling, and without four-phonon scattering. It may be far off, and counts as no value. In our test in DFT, five real crystals with modes of up to 110i cm⁻¹ came out at 0.3 to 1.9 times their measured conductivities.", "A separate calculation of its harmonic spectrum, by frozen waves, found no imaginary mode at its own wavevectors."]}, "run_times": {"this_property": ["Drawing of randomly displaced supercells: 2 s on 4 vCPUs (AMD EPYC).", "r²SCAN+U single point, 84 runs (spin-polarised): from 12 s (40 atoms, 12 k-points) to 39 s (50 atoms, 16 k-points) on 16 vCPUs (AMD EPYC), summing to 28 min.", "r²SCAN+U single point, 16 runs (30 atoms, spin-polarised): from 21 s (9 k-points) to 51 s (12 k-points) on 4 vCPUs (AMD EPYC), summing to 8.6 min.", "PBEsol+U single point, 2 runs (10 atoms, spin-polarised): 8 s (4×4×4 k-mesh) and 13 s (7×7×7 k-mesh) on 4 vCPUs (AMD EPYC).", "PBEsol+U relaxation (10 atoms, 4×4×4 k-mesh, spin-polarised, 6 steps): 11 s on 4 vCPUs (AMD EPYC).", "PBEsol+U single point with band energies (10 atoms, 7×7×7 k-mesh, bands at 89 k-points, spin-polarised): 10 s on 16 vCPUs (AMD EPYC).", "PBEsol+U single point with band energies (10 atoms, 7×7×7 k-mesh, bands at 31 k-points, spin-polarised): 15 s on 4 vCPUs (AMD EPYC).", "PBEsol+U DFPT permittivity and Born charges with their ground state (10 atoms, 5×5×5 k-mesh, further k-points of its own for the field's response, spin-polarised): 23 s on 16 vCPUs (AMD EPYC).", "phono3py, harmonic phonons, after a fit of force constants to given forces (10 atoms, 1,215 q-points): 22 s on 16 vCPUs (AMD EPYC).", "phono3py, phonon Boltzmann transport by relaxation times with three-phonon scattering, after a fit of force constants to given forces (10 atoms, 1,215 q-points): 2.4 min on 16 vCPUs (AMD EPYC).", "Together these used 9.0 vCPU-hours."]}}